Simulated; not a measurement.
{"formula": "Y8Se", "space_group": "P-62m", "property": "orbital make-up of the electronic states", "method": {"name": "r²SCAN, with Löwdin's projections of the states", "program": "our DFT code", "known_error": "In our tests on 61 crystals, our DFT code and VASP agreed within 0.05 eV on a centre and 1 point on a share nine times in ten, but another choice of orbitals often changes a share by 10 to 60% of itself, and typically moves a centre by 0.1 eV, or by 0.3 for an early metal's d and 0.7 for a metal's p."}, "notes": ["Our DFT code projects the states on free atoms' orbitals, made orthogonal by Löwdin's method, and our own script averages over energy, so counts and shares are approximate.", "A shell's centre is the mean energy of the middle 80% of its filled states, over all its element's atoms, and its marks are the means around their 10% and 90% points. Its count includes its share of the bonds, so a formally empty shell has one too.", "Energies are from the Fermi level, and states are counted down to −17 eV. A shell may have gaps between its marks, so its centre is a mean and needn't be a level. Weight in a distant band can pull a mark far out, and the centre too.", "Densities of states are of both spins, and are converged to about 5%, except beside narrow peaks and in dips. Those at the Fermi level are averaged over about 0.1 eV, so beside a steep edge they take in its tail.", "The rest of the states lies in shells that aren't named, such as most elements' outer s, or in no orbital, as between the atoms. Most metals' empty p shells aren't projected on, so their neighbours' counts and shares take in part of that weight.", "The d shell of Y is wide enough to take in part of the neighbours' states, so its weight in the filled states and at the Fermi level can be too high.", "These states are calculated without spin–orbit coupling, which would split Se 4p."], "caution": "The crystal's structure or ground state is in some doubt; see the notes after the results.", "structure": {"cell": {"a": 9.191, "c": 3.809}, "sites": [["Y", "2c", "1/3", "2/3", 0], ["Y", "3f", 0.2527, 0, 0], ["Y", "3g", 0.6026, 0, 0.5], ["Se", "1b", 0, 0, 0.5]], "relaxed_in": "r²SCAN", "starting_structure": "a calculated one from the Open Quantum Materials Database"}, "values": {"filled_shells": {"Y 4d": {"electrons_per_atom": 2.0, "centre_eV": -1.0, "lower_mark_eV": -3.0, "upper_mark_eV": -0.2}, "Se 4p": {"electrons_per_atom": 4.7, "centre_eV": -4.76, "lower_mark_eV": -5.5, "upper_mark_eV": -3.0}}, "states_at_the_fermi_level_per_eV_per_atom": 0.76, "mean_states_per_eV_per_atom_in_ranges_from_the_fermi_level": {"−1.5 to 0 eV": 1.14, "−0.3 to 0 eV": 0.97, "0 to 0.3 eV": 0.89, "0 to 1.5 eV": 1.16}, "shares_at_the_fermi_level_percent": {"Y 4d": 89, "Se 4p": 1, "the rest": 10}, "states_at_the_fermi_level_per_eV_per_atom_of_its_element": {"Y 4d": 0.76, "Se 4p": 0.048}}, "ground_state": {"method": "r²SCAN", "program": "our DFT code", "energy_above_hull_meV_per_atom": 43, "magnetic_order": "ferrimagnetic"}, "notes_on_the_results": {"notes": ["Within 1.5 eV of the Fermi level the density of states, per eV and atom and averaged over about 0.1 eV, is highest (1.65) at the upper end of that range. Within 1.5 eV of the Fermi level it is lowest (0.71) at +0.10 eV.", "The remaining notes are on the crystal's structure and ground state.", "DFT often gives a metal weak moments that the real one lacks, so this one's may not be real.", "In its magnetic order, a distortion shifts atoms by up to 0.02 Å, which is averaged out in the structure that is given."]}, "run_times": {"this_property": ["Our DFT code, r²SCAN single point with density of states (18 atoms, 5×5×5 k-mesh, 900-point k-mesh for the density of states, spin-polarised): 17 min on 16 vCPUs (AMD EPYC).", "Our DFT code, r²SCAN single point with density of states (18 atoms, 448 k-points, 900-point k-mesh for the density of states, spin-polarised): 26 min on 32 vCPUs (Intel Xeon).", "Our DFT code, r²SCAN single point with density of states, with its SCF unconverged (18 atoms, 448 k-points, 900-point k-mesh for the density of states, spin-polarised): 80 min on 16 vCPUs (AMD EPYC).", "Together these used 40 vCPU-hours."]}}